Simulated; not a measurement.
{"formula": "Ba2MoO5", "space_group": "I4mm", "property": "Raman spectrum", "method": {"name": "harmonic modes at Γ, from force constants, Born charges and Raman tensors by perturbation theory in r²SCAN, with Placzek's formula for a powder's areas at 532 nm and 300 K, off resonance", "program": "The DFT code, with our own scripts for the modes, their symmetries and their areas", "known_error": "In our tests on 40 insulators, half of 110 measured Raman lines were met within 1.4%, and nine in ten within 7%; the line of largest area was the one that is measured strongest in 8 of 10 crystals (whose spectra we took from memory), and no efficiency was set against a measured one."}, "notes": ["Strongest means of largest area. Widths aren't calculated, and a narrow line may stand taller.", "Only a few kinds of bond are examined in naming a mode's motion, so it may also stretch others.", "Stability away from Γ wasn't calculated.", "The remaining notes are on the crystal's structure and ground state.", "In a wide-gap oxide of Ti, V, Nb, Ta, Mo or W, the gap in r²SCAN is typically 0 to 15% below the measured edge of absorption, by our tests."], "caution": "Some of these results are doubtful; see the notes after them.", "values": {"lines_allowed_by_symmetry": 14, "strongest_line_cm-1": 332, "strongest_line_percent_of_area": 28, "strongest_line_efficiency_1e-9_per_cm_per_sr": 230, "total_efficiency_1e-9_per_cm_per_sr": 820, "lines": [{"frequency_cm-1": 55, "symmetry": "E", "area_percent_of_strongest": 3, "kinetic_energy_and_motion": "O 77%, Ba 18%; turns MoO₅ groups"}, {"frequency_cm-1": 90, "symmetry": "B2", "area_percent_of_strongest": 51, "kinetic_energy_and_motion": "O 100%; bends MoO₅ groups"}, {"frequency_cm-1": 97, "symmetry": "E", "area_percent_of_strongest": 98, "kinetic_energy_and_motion": "Ba 82%, O 17%"}, {"frequency_cm-1": 119, "symmetry": "B1", "area_percent_of_strongest": 30, "kinetic_energy_and_motion": "Ba 100%"}, {"frequency_cm-1": 128, "symmetry": "A1", "area_percent_of_strongest": 9, "kinetic_energy_and_motion": "Ba 39%, Mo 34%, O 27%; shifts MoO₅ groups"}, {"frequency_cm-1": 145, "symmetry": "E", "area_percent_of_strongest": "<1", "kinetic_energy_and_motion": "Ba 38%, O 34%, Mo 28%"}, {"frequency_cm-1": 332, "symmetry": "E", "area_percent_of_strongest": 100, "kinetic_energy_and_motion": "O 98%; bends MoO₅ groups"}, {"frequency_cm-1": 345, "symmetry": "A1", "area_percent_of_strongest": "<1", "kinetic_energy_and_motion": "O 77%, Mo 23%; bends MoO₅ groups"}, {"frequency_cm-1": 366, "symmetry": "E", "area_percent_of_strongest": 2, "kinetic_energy_and_motion": "O 72%, Mo 28%; bends MoO₅ groups"}, {"frequency_cm-1": 499, "symmetry": "B1", "area_percent_of_strongest": 23, "kinetic_energy_and_motion": "O 100%; bends MoO₅ groups"}, {"frequency_cm-1": 576, "symmetry": "B2", "area_percent_of_strongest": 1, "kinetic_energy_and_motion": "O 100%; stretches Mo–O antisymmetrically"}, {"frequency_cm-1": 630, "symmetry": "E", "area_percent_of_strongest": 1, "kinetic_energy_and_motion": "O 85%, Mo 15%; stretches Mo–O antisymmetrically"}, {"frequency_cm-1": 748, "symmetry": "A1", "area_percent_of_strongest": 16, "kinetic_energy_and_motion": "O 90%; stretches Mo–O"}, {"frequency_cm-1": 895, "symmetry": "A1", "area_percent_of_strongest": 28, "kinetic_energy_and_motion": "O 89%; stretches Mo–O"}], "optical_modes_by_where_symmetry_allows_them": {"Raman": "2B1 + 2B2", "Raman and infrared": "4A1 + 6E", "neither Raman nor infrared": "A2"}, "mean_electronic_permittivity": 3.43}, "structure": {"cell": {"a": 6.161, "c": 7.734}, "sites": [["Ba", "4b", 0, 0.5, 0], ["Mo", "2a", 0, 0, 0.254], ["O", "2a", 0, 0, 0.4802], ["O", "8c", 0.2087, 0.2087, 0.1916]], "relaxed_in": "r²SCAN", "starting_structure": "a calculated one from the Alexandria database"}, "ground_state": {"method": "r²SCAN", "program": "dft", "energy_above_hull_meV_per_atom": 96, "magnetic_order": "none"}, "notes_on_the_results": {"notes": ["The line at 97 cm⁻¹ is 98% as strong as the strongest, so a small error could make them change places.", "For the three strongest lines, the sites with at least 15% of the kinetic energy are: O2 (53%) and O1 (44%) in the E line at 332 cm⁻¹; Ba (82%) in the E line at 97 cm⁻¹; O2 (100%) in the B2 line at 90 cm⁻¹. An element's sites are numbered in the structure's order.", "Polar modes are given at their transverse frequencies, with only the Raman area that is scattered within about 15 cm⁻¹ of those. Their longitudinal and oblique waves scatter at other frequencies, up to 914 cm⁻¹, and are left out of the lines, the total and the shares.", "The remaining notes are on the crystal's structure and ground state.", "In a separate calculation of its elastic constants at 0 K, a strain lowered the structure's energy, so it came out mechanically unstable. These values are for it undistorted.", "The crystal lies 96 meV per atom above another structure of this formula, one built by analogy with a form of Ba₂IrO₅, in space group Pna2_1."]}, "run_times": {"this_property": ["r²SCAN DFPT Γ-point phonons, permittivity and Born charges with their ground state (8 atoms, 75 k-points, further k-points of its own for the field's response): 12 s on 16 vCPUs (Intel Xeon).", "r²SCAN DFPT Raman tensors and χ⁽²⁾ with their ground state (8 atoms, 3×3×3 k-mesh, 5×5×5 k-mesh for the density and further k-points of its own for the field's response): 18 s on 16 vCPUs (AMD EPYC).", "Together these used 8.0 vCPU-minutes."]}}